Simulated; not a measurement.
{"formula": "ScAgBi2", "space_group": "P4/mmm", "property": "optical response and colour of a metal", "method": {"name": "r²SCAN", "program": "dft", "known_error": "In our tests on 21 metals, its reflectance near 633 nm missed the measured one by 4 percentage points in the median, but by 19 to 28 in copper, TiN and AuAl₂, and in an earlier test by 38 in VN."}, "notes": ["The spectrum is that of independent particles, without local fields or spin–orbit coupling. The free electrons' damping isn't calculated, but taken as 0.1 eV. The transitions between bands are smeared by 0.1 eV, and their lifetimes, which would smooth peaks and dips, are left out.", "A reflectance is a flat surface's at normal incidence, and the colour is that of its mirror reflection in daylight. They and ε are means over polarisations. The film is free-standing and has that mean ε, and the sunlight is AM1.5G. The sphere is far smaller than the wavelength, and a value for a range is a mean over photon energy.", "r²SCAN puts the filled d bands of Ag too high, so any transitions from them begin too low, in a true metal by some tenths of an eV.", "The lowest plasmon is taken as the first energy at which ε₁ rises through zero with an ε₂ under 2, or under 5 if that zero is sharp. The strongest peak of energy loss can lie far higher. Over 8 eV ε₁ often grazes zero, so the plasmon can be many eV wide, and another zero could have counted. Its energy hasn't been tested against measurement."], "values": {"unscreened_plasma_energy_of_free_electrons_eV": 6.61, "least_unscreened_plasma_energy_over_polarisations_eV": 5.49, "polarisation_of_plasmon_and_onset": "across c", "lowest_plasmon_eV": 12.61, "interband_onset_eV": null, "reflectance_percent": {"450 nm": 52, "550 nm": 62, "633 nm": 64, "650 nm": 63}, "permittivity_at_633_nm": {"ε1": -9.1, "ε2": 20}, "interband_ε2": {"0.5 eV": 55, "0.75 eV": 28, "1 eV": 23, "1.25 eV": 21, "1.5 eV": 20, "2 eV": 19, "3 eV": 12, "5 eV": 8.1}, "plasmonic_quality_−ε1/ε2_at_633_nm": 0.46, "colour_CIELAB": {"L*": 82, "a*": 1, "b*": 8, "C*": 8}, "sunlight_absorbed_by_an_opaque_piece_percent": 32, "daylight_through_a_10_nm_film_percent": 27, "width_of_hyperbolic_range_eV": 0.0, "absorption_of_a_small_sphere_in_water_um2_per_um3": {"400 to 700 nm": 17, "700 to 1350 nm": 4.8}, "mean_interband_ε2_from_800_to_2500_nm": 27}, "structure": {"cell": {"a": 4.926, "c": 4.032}, "sites": [["Sc", "1a", 0, 0, 0], ["Ag", "1c", 0.5, 0.5, 0], ["Bi", "2e", 0, 0.5, 0.5]], "relaxed_in": "r²SCAN", "starting_structure": "a calculated one from the Alexandria database"}, "ground_state": {"method": "r²SCAN", "program": "dft", "energy_above_hull_meV_per_atom": 188, "magnetic_order": "none"}, "notes_on_the_results": {"notes": ["The free electrons' plasma energy is 6.61 eV (7.1 across c and 5.5 along c). The plasmon is given for light polarised across c, where the crystal conducts best. With the transitions between bands, the lowest plasmon lies at 12.61 eV, where that polarisation's ε₁ rises through zero and ε₂, with the free electrons' part, is 0.85.", "For light polarised across c, the ε₂ of the transitions between bands is already over 1 at 0.3 eV, the lowest energy that is looked at, so no onset is given. A clear window, in which it stays under 1 just above the plasmon, is looked for only where the plasmon lies under 5 eV.", "At 633 nm, depending on the polarisation, it reflects 66% across c and 60% along c, a contrast of 6 points.", "The absorption of a small sphere of it in water has no strong, clear peak between 0.5 and 5 eV, but rises to 66 μm² per μm³ by 5 eV. The sphere's plasmon needs ε₁ near −3.5 and a small ε₂.", "From 2.66 eV to 3.54 eV, ε₁ is negative for one polarisation and positive for another. But to count as hyperbolic it has to be larger in size than ε₂ in both, and no such range is 0.05 eV wide. Within that stretch it comes nearest at 2.96 eV, where ε is −7.4 + 13i across c and 1.3 + 12i along c."]}, "run_times": {"this_property": ["r²SCAN single point with independent-particle optics (4 atoms, 588 k-points, 294-point k-mesh for the optics, 64 bands, k·p interpolation between the k-points): 55 s on 4 vCPUs (Intel Xeon)."]}}